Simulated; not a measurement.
{"material": "amorphous Al₆₃Hf₂₂Ti₁₀La₅ oxide", "family": "amorphous high-κ oxides", "design": {"base": "Al", "second": "La", "second_percent": 5, "third": "Ti", "third_percent": 10, "fourth": "Hf", "fourth_percent": 22, "nitrogen": 0}, "nominal_atomic_percent": {"Al": 23.68, "Hf": 8.27, "La": 1.88, "O": 62.41, "Ti": 3.76}, "method": "One cell of this glass, which learned potentials quenched from the melt and DFT then relaxed. One cell's values scatter about the glass's. Springs kept the hot anions from pairing. So fast a quench leaves more disorder than a real glass has, and the composition may really crystallise or unmix. VASP then calculated the cells in r²SCAN+rVV10 at one k-point, without spin. A cell counts as relaxed if no force is over 0.15 eV/Å. A learned potential proposes how the ions follow a strain or a field, and directions in which it slides are pinned. That can leave one cell's modulus a fifth too high. The moduli are Voigt's averages, an upper bound. Neighbours are counted within 1.32 times the cation's usual distance to its three nearest anions, and their means are over the cations. The mean bond length averages each kind of bond's median. The formation energy is from the elements' crystals and molecules, whose runs had their own cutoff and k-meshes, with no correction. The electrons' responses are plain r²SCAN's. The spectrum is of independent electrons on a finer mesh, with the empty bands raised by HSE06's shift. Tauc's line is fitted where α is 30,000 to 200,000 per cm, and no gap is given where it ends well below the cells' lowest transitions. The index is at 633 nm, from ε∞ in a finite field, with that spectrum's dispersion.", "check_against_measurements": {"summary": "Against measurements on dense films and bulk glasses of oxides and oxynitrides, this method's mean error, and its root-mean-square error in a change, were: density 1% low and 5% (45 cases); Young's modulus 18% low and 21% (29 cases); index 1% high and 3% (34 cases); dielectric constant κ 3% low and 37% (76 cases); Tauc gap 13% low and 23% (31 cases, and 1 with no value). Over amorphous materials of all sorts, they were 1% high and 2% for 50 bond lengths, and 1% high and 13% for 53 coordination numbers. No formation energy or thermal conductivity was compared.", "properties": {"density": {"bar": "met", "least_change_taken_as_resolved": "12%"}, "Young's modulus": {"bar": "missed, with an error in a change of 21% (23% among films), against a bar of 11% and 64% for predicting no change", "least_change_taken_as_resolved": "26%"}, "refractive index": {"bar": "missed, with an error in a change of 4.1% among films, against a bar of 3.5% and 19% for predicting no change", "least_change_taken_as_resolved": "7%"}, "dielectric constant κ": {"bar": "missed, with an error in a change of 37% (45% among films), against a bar of 15% and 90% for predicting no change", "least_change_taken_as_resolved": "57%"}, "Tauc gap": {"bar": "missed, with an error in a change of 23%, against a bar of 9% and 39% for predicting no change", "least_change_taken_as_resolved": "26%"}, "mean bond length": {"bar": "missed, with an error in a change of 2.7% among films, against a bar of 2% and 22% for predicting no change", "least_change_taken_as_resolved": "4%"}, "mean coordination number": {"bar": "missed, with an error in a change of 13% (15% among films), against a bar of 10% and 69% for predicting no change", "least_change_taken_as_resolved": "17%"}}}, "atoms_in_the_cell": {"Al": 24, "Hf": 8, "La": 2, "O": 63, "Ti": 4}, "density_g_per_cm3": 5.107, "youngs_modulus_gpa": 143.249, "mean_coordination": 5.289, "mean_bond_length_angstrom": 1.959, "formation_energy_ev_per_atom": -3.391, "bulk_modulus_gpa": 112.505, "shear_modulus_gpa": 55.618, "failures": [], "structure_from_the_learned_potential": {"cubic_cell_side_angstrom": 10.515, "positions_angstrom": {"Al": [[2.216, 10.395, 6.539], [8.906, 1.471, 8.383], [7.232, 2.073, 0.322], [9.532, 3.111, 3.147], [9.431, 4.019, 0.719], [10.48, 0.211, 3.341], [4.695, 8.378, 1.733], [1.259, 5.226, 9.674], [6.04, 7.617, 9.31], [9.126, 10.299, 0.301], [3.505, 8.429, 4.221], [4.062, 5.6, 0.011], [8.194, 8.807, 8.01], [5.916, 10.014, 10.475], [1.847, 4.098, 1.686], [5.107, 9.859, 7.85], [8.624, 5.558, 5.074], [3.12, 0.283, 1.92], [1.045, 1.841, 10.064], [7.008, 3.066, 4.708], [8.987, 6.91, 10.153], [4.628, 3.581, 6.437], [2.405, 5.314, 4.828], [0.057, 6.126, 7.381]], "Hf": [[6.222, 7.714, 5.27], [3.926, 2.181, 9.648], [1.823, 7.529, 1.652], [4.095, 6.549, 7.474], [0.649, 7.849, 5.012], [8.12, 10.274, 5.39], [2.277, 2.287, 4.03], [0.977, 2.949, 6.972]], "La": [[7.145, 5.741, 2.228], [7.232, 4.714, 8.176]], "O": [[6.009, 6.481, 6.96], [9.333, 8.986, 9.575], [7.776, 7.169, 8.886], [7.954, 8.358, 6.301], [9.473, 6.857, 4.205], [4.462, 8.296, 8.467], [0.805, 3.038, 2.654], [2.121, 9.144, 5.313], [5.353, 5.957, 9.316], [9.666, 2.491, 7.239], [8.578, 3.853, 4.522], [8.591, 0.025, 7.426], [4.713, 10.154, 1.256], [0.522, 3.552, 0.018], [2.404, 1.12, 0.4], [4.956, 0.499, 9.268], [8.736, 7.476, 1.344], [1.344, 8.582, 0.043], [4.568, 3.315, 8.174], [4.207, 7.744, 5.777], [1.286, 6.224, 6.036], [0.044, 6.595, 9.294], [1.463, 9.979, 8.067], [9.464, 1.501, 3.915], [5.235, 5.034, 1.3], [6.351, 3.674, 6.193], [9.377, 4.73, 2.304], [2.009, 2.234, 8.622], [1.638, 0.579, 3.061], [6.06, 9.859, 6.22], [9.041, 5.514, 6.758], [2.849, 5.853, 9.144], [6.631, 9.328, 8.786], [5.524, 2.482, 0.561], [3.217, 3.844, 0.458], [4.076, 2.38, 5.271], [4.237, 10.203, 4.186], [3.005, 4.272, 3.158], [2.335, 6.881, 3.878], [10.005, 1.007, 9.82], [0.477, 8.302, 2.935], [1.34, 5.653, 0.991], [10.497, 7.957, 7.196], [6.821, 1.311, 4.849], [7.022, 6.048, 4.516], [8.54, 2.621, 1.355], [6.042, 8.215, 0.483], [7.442, 0.312, 0.351], [3.742, 1.878, 2.589], [0.802, 4.634, 8.051], [1.591, 1.337, 5.796], [6.126, 3.54, 3.234], [9.566, 10.059, 1.947], [7.702, 2.47, 9.185], [3.894, 0.242, 6.888], [1.429, 3.814, 5.181], [7.562, 8.938, 3.838], [3.015, 8.985, 2.455], [5.129, 7.803, 3.382], [8.486, 5.174, 10.34], [9.93, 9.612, 4.666], [3.695, 7.061, 0.982], [3.697, 5.024, 6.059]], "Ti": [[9.098, 8.35, 2.927], [4.72, 3.437, 2.118], [0.619, 8.676, 8.9], [4.995, 0.684, 5.324]]}}, "structure_relaxed_by_dft": {"cubic_cell_side_angstrom": 10.492, "positions_angstrom": {"Al": [[2.218, 10.4, 6.526], [8.858, 1.474, 8.374], [7.196, 2.05, 0.34], [9.476, 3.033, 3.142], [9.376, 4.015, 0.754], [0.018, 0.118, 3.35], [4.669, 8.345, 1.7], [1.242, 5.204, 9.681], [6.016, 7.559, 9.207], [9.093, 10.264, 0.306], [3.512, 8.419, 4.203], [4.029, 5.591, 10.48], [8.196, 8.78, 7.972], [5.898, 9.951, 10.415], [1.822, 4.095, 1.697], [5.089, 9.833, 7.809], [8.699, 5.507, 4.995], [3.128, 0.286, 1.92], [1.021, 1.835, 10.053], [6.988, 3.074, 4.697], [8.974, 6.904, 10.124], [4.614, 3.547, 6.427], [2.431, 5.322, 4.833], [0.107, 6.13, 7.389]], "Hf": [[6.231, 7.685, 5.273], [3.902, 2.16, 9.641], [1.789, 7.513, 1.693], [4.019, 6.533, 7.432], [0.664, 7.861, 5.078], [8.127, 10.286, 5.361], [2.261, 2.303, 4.03], [0.942, 2.95, 6.965]], "La": [[7.05, 5.842, 2.209], [7.279, 4.712, 8.117]], "O": [[5.987, 6.514, 6.971], [9.294, 8.951, 9.56], [7.777, 7.134, 8.841], [7.946, 8.345, 6.267], [9.578, 6.819, 4.177], [4.408, 8.279, 8.416], [0.775, 3.043, 2.669], [2.143, 9.165, 5.283], [5.313, 5.91, 9.257], [9.6, 2.519, 7.242], [8.597, 3.77, 4.565], [8.562, 0.033, 7.406], [4.7, 10.111, 1.223], [0.491, 3.544, 0.04], [2.395, 1.117, 0.399], [4.944, 0.49, 9.229], [8.774, 7.455, 1.337], [1.279, 8.587, 0.096], [4.503, 3.291, 8.153], [4.2, 7.725, 5.734], [1.479, 6.309, 6.171], [0.057, 6.596, 9.277], [1.476, 9.942, 8.051], [9.454, 1.412, 3.916], [5.198, 5.036, 1.277], [6.336, 3.651, 6.193], [9.259, 4.705, 2.349], [1.968, 2.213, 8.599], [1.663, 0.587, 3.061], [6.047, 9.832, 6.184], [9.102, 5.512, 6.688], [2.807, 5.87, 9.122], [6.602, 9.271, 8.731], [5.491, 2.473, 0.575], [3.174, 3.858, 0.445], [4.058, 2.365, 5.245], [4.271, 10.167, 4.132], [2.994, 4.271, 3.157], [2.29, 6.867, 3.867], [9.965, 0.996, 9.796], [0.519, 8.448, 2.983], [1.291, 5.651, 1.018], [10.447, 7.958, 7.188], [6.808, 1.321, 4.82], [7.089, 6.035, 4.506], [8.522, 2.575, 1.375], [6.012, 8.14, 0.441], [7.407, 0.289, 0.33], [3.731, 1.888, 2.58], [0.793, 4.616, 8.06], [1.564, 1.352, 5.784], [6.113, 3.575, 3.231], [9.528, 10.034, 1.95], [7.657, 2.473, 9.183], [3.895, 0.259, 6.849], [1.413, 3.865, 5.195], [7.584, 8.911, 3.813], [3.02, 8.956, 2.453], [5.146, 7.745, 3.338], [8.468, 5.168, 10.316], [9.934, 9.584, 4.746], [3.64, 7.045, 0.967], [3.761, 5.009, 5.998]], "Ti": [[9.112, 8.322, 2.926], [4.703, 3.446, 2.121], [0.624, 8.662, 8.907], [5.006, 0.678, 5.282]]}}, "run_times": ["melt and quench on the learned potential PET-MAD-S 1.6 (with VASP's single points, to correct its pressure), 6 runs (99 to 101 atoms): 6,886 to 7,109 s each on 4 vCPUs (AMD EPYC).", "r²SCAN+rVV10 relaxation in VASP, 6 runs (99 to 101 atoms): 360 to 901 s each on 16 vCPUs (AMD EPYC, Intel Xeon).", "r²SCAN response to a field in VASP, 4 runs (101 atoms): 1,446 to 1,867 s each on 16 vCPUs (AMD EPYC).", "r²SCAN+rVV10 force constants in VASP, 4 runs (101 atoms): 519 to 1,126 s each on 16 vCPUs (AMD EPYC, Intel Xeon).", "r²SCAN+rVV10 elastic constants in VASP, 6 runs (99 to 101 atoms): 1,032 to 1,723 s each on 16 vCPUs (AMD EPYC, Intel Xeon).", "HSE06 levels in VASP, 4 runs (101 atoms): 172 to 239 s each on 16 vCPUs (AMD EPYC, Intel Xeon).", "r²SCAN optical spectrum in VASP, 4 runs (101 atoms): 539 to 1,258 s each on 16 vCPUs (AMD EPYC, Intel Xeon)."]}